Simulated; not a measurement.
{"material": "amorphous B₇₀N₃₀ at 3.190 g/cm³", "nominal_atomic_percent": {"B": 70.0, "N": 30.0}, "how_its_cells_were_made": "Learned potentials (NEPs) cooled 6 melts of about 100 atoms (starting temperature 4500 to 4900 K) at 10 to 160 K/ps, at the stated density. Of several coolings of each, the amorphous one of lowest energy was annealed by the learned potential PET-MAD. The amorphous ones were 6 from NEP89. VASP, in r²SCAN+rVV10 without spin, then relaxed each glass's atoms at 0 K. Springs hindered gas molecules from forming while it was hot. The density is an input. So fast a quench leaves far more dangling bonds than a real film has, and the composition may really crystallise or unmix.", "cell": "Number 5 of 6. One cell's values scatter about the glass's.", "atoms_in_the_cell": {"B": 70, "N": 30}, "structure": {"method": "A learned potential's quench, last relaxed in r²SCAN+rVV10 by our DFT code.", "cubic_cell_side_angstrom": 8.493, "positions_angstrom": {"B": [[8.16, 2.28, 3.61], [3.52, 6.17, 7.32], [0.72, 5.74, 0.18], [4.41, 0.61, 2.76], [2.91, 8.08, 3.12], [6.51, 6.63, 6.74], [6.28, 1.64, 5.7], [1.52, 8.32, 6.85], [4.81, 4.97, 7.58], [4.36, 7.39, 3.11], [5.31, 2.94, 3.45], [1.18, 2.94, 8.21], [4.71, 0.03, 6.23], [6.8, 7.74, 1.18], [5.8, 6.61, 0.59], [1.71, 1.75, 5.19], [3.07, 5.29, 4.94], [5.25, 1.45, 0.58], [3.05, 2.35, 1.37], [1.5, 5.89, 4.99], [3.18, 7.0, 4.56], [0.44, 7.15, 7.65], [3.82, 0.11, 0.48], [1.17, 4.49, 7.49], [3.49, 1.96, 7.36], [7.72, 6.35, 1.96], [1.89, 7.53, 5.38], [5.87, 2.88, 7.06], [6.88, 4.64, 0.26], [2.45, 6.13, 0.79], [7.86, 0.67, 5.46], [8.2, 3.15, 5.4], [0.31, 8.25, 3.49], [0.82, 5.55, 3.42], [4.58, 1.55, 4.07], [8.33, 8.33, 0.23], [0.88, 1.49, 1.84], [2.6, 4.72, 1.58], [6.98, 0.66, 2.1], [6.53, 7.05, 4.11], [6.89, 0.68, 6.93], [7.51, 2.26, 0.36], [0.25, 7.0, 5.44], [5.91, 4.72, 5.19], [3.52, 2.58, 4.68], [3.62, 4.08, 4.1], [4.16, 6.96, 0.37], [5.82, 8.09, 2.86], [8.46, 5.14, 6.15], [2.26, 5.02, 6.39], [3.61, 3.86, 5.84], [2.87, 1.26, 3.6], [4.74, 6.39, 1.91], [5.6, 5.15, 2.57], [1.58, 7.45, 1.72], [4.35, 6.38, 5.66], [2.14, 0.64, 8.43], [8.41, 3.47, 7.09], [0.19, 3.92, 1.82], [6.33, 3.04, 2.19], [3.27, 0.27, 7.32], [3.34, 7.53, 6.24], [1.97, 3.35, 3.42], [1.8, 0.14, 4.18], [7.79, 4.83, 3.7], [3.25, 7.28, 1.69], [5.48, 8.15, 0.01], [1.83, 6.07, 7.66], [0.3, 1.85, 7.15], [4.64, 3.88, 0.4]], "N": [[8.28, 1.01, 2.77], [0.35, 2.68, 0.98], [2.96, 2.47, 6.04], [0.93, 2.82, 4.46], [7.68, 3.5, 2.86], [6.49, 1.83, 1.33], [3.52, 3.72, 1.33], [8.13, 5.18, 1.01], [5.15, 4.33, 3.82], [0.51, 6.93, 2.6], [5.89, 4.19, 1.34], [4.09, 1.23, 1.45], [7.11, 3.4, 7.89], [8.01, 6.51, 6.61], [5.81, 6.26, 5.38], [6.86, 5.87, 3.11], [1.15, 0.22, 0.98], [1.47, 4.45, 2.53], [5.14, 0.9, 5.23], [7.38, 2.0, 4.84], [7.49, 4.47, 5.16], [7.82, 1.08, 7.97], [6.13, 5.72, 7.94], [7.84, 7.84, 4.61], [5.11, 4.04, 6.31], [4.83, 2.44, 8.03], [2.42, 2.11, 8.44], [5.89, 8.08, 7.08], [0.79, 1.01, 6.13], [2.14, 2.07, 2.53]]}}, "density": {"method": "It's an input.", "g_per_cm3": 3.19}, "pressure": {"method": "The static pressure at that density, in r²SCAN+rVV10 by our DFT code.", "known_error": "It was within 1.5 GPa of VASP's in 19 films. It depends on the quench, and isn't a prediction of a deposited film's stress.", "caution": "Some of these results are doubtful; see the notes after them.", "gpa": 27.0, "notes_on_the_results": {"caution": ["At this density the quenched network is strongly compressed, so the values below aren't those of a film that is free of stress."]}}, "thermal_conductivity": {"method": "Calculated by the harmonic theory of Allen and Feldman, in r²SCAN+rVV10 without spin, by our plane-wave PAW DFT code. That relaxed the cell's atoms again at its volume, to 0.003 eV/Å, and found its force constants by perturbation theory, at 500 eV and the k-point (¼, ¼, ¼). They were interpolated to 4×4×4 wavevectors, with the long-ranged forces of the Born charges. A mode's diffusivity sums its couplings to the others by the heat flux, and we gave that sum's delta function a Gaussian's standard deviation of 2.6 meV, which is four spacings of the lower half of the modes. The modes have Bose–Einstein statistics, and the structure is frozen at every temperature. Anharmonicity, the long free paths of sound waves, any electrons' heat and a film's interfaces are left out.", "known_error": "It failed its check, and can read far too low. For 17 films of silicon nitride, silicon and carbon at room temperature, it gave a median 0.7 of the measured value, and 0.4 to 1.0 for eight in ten. It told them apart no better than one constant does. Hydrogenated silicon came out at a third of the measured value, and a bulk diamond-like carbon at under a tenth. Three carbon films read 0.8 to 1.5 at room temperature, and 0.4 to 0.9 at 100 K.", "cautions": ["Some of these results are doubtful; see the notes after them."], "at_300_k_w_per_m_k": 2.26, "along_x_y_and_z_at_300_k_w_per_m_k": [2.17, 2.3, 2.32], "by_temperature_w_per_m_k": {"100 K": 0.49, "150 K": 0.973, "200 K": 1.46, "250 K": 1.9, "300 K": 2.26, "400 K": 2.8, "500 K": 3.14, "600 K": 3.36}, "notes_on_the_results": {"cautions": ["In this cell, halving or doubling the Gaussian changes the value at 300 K by 14%.", "In this cell, halving or doubling the Gaussian changes the value at 100 K by 42%."]}}, "dielectric_response": {"method": "Perturbation theory in r²SCAN+rVV10 by our DFT code, on a shifted 2×2×2 mesh, with the ions' part from the harmonic modes at Γ. One soft mode can dominate that part in a cell.", "known_error": "These weren't checked against measurements, and defect levels in a quenched cell's gap can inflate them. In 16 cells the electronic constant was a median 7% above that of a method in VASP, and the static one 11%.", "electronic_dielectric_constant": 10.1, "static_dielectric_constant": 14.7, "mean_born_charges_e": {"B": 0.98, "N": -2.3}}, "run_times": ["r²SCAN+rVV10 relaxation, perturbation theory with a field and Allen–Feldman sums in our DFT code (100 atoms): 322 s on 16 vCPUs (AMD EPYC)."]}